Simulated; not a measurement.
{"formula": "Nb2Zn3Al", "space_group": "R-3m", "property": "plasma frequency and Fermi velocity", "method": {"name": "r²SCAN", "program": "The DFT code and BoltzTraP2 26.3.1", "known_error": "In our tests on 28 metals, its plasma frequencies missed the measured ones by 13% in the median and were mostly too high, most of all in the magnets Fe and FeSn, at 1.7 and 2.6 times the measured."}, "notes": ["BoltzTraP2 interpolated the bands from 4579 irreducible k-points. The sums over the Fermi surface are at 300 K, without spin–orbit coupling. The plasma frequency is Drude's, unscreened. All electrons are taken to have one mean free path λ, which isn't calculated. Correlations that make electrons heavier are left out."], "values": {"plasma_frequency_eV": 3.38, "rms_fermi_velocity_1e5_m_per_s": 3.54, "resistivity_times_mean_free_path_1e-16_ohm_m2": 16.6, "lowest_plasma_frequency_eV": 3.36, "highest_plasma_frequency_eV": 3.4, "resistivity_times_mean_free_path_along_best_axis_1e-16_ohm_m2": 16.1, "resistivity_times_mean_free_path_along_worst_axis_1e-16_ohm_m2": 16.9}, "structure": {"cell": {"a": 5.003, "c": 12.418}, "sites": [["Nb", "6c", 0, 0, 0.3728], ["Zn", "9d", 0.5, 0, 0.5], ["Al", "3a", 0, 0, 0]], "relaxed_in": "r²SCAN", "starting_structure": "a calculated one from the Alexandria database"}, "ground_state": {"method": "r²SCAN", "program": "dft", "energy_above_hull_meV_per_atom": 0, "magnetic_order": "none"}, "notes_on_the_results": {"notes": ["The plasma frequency is 3.36 eV in the ab plane and 3.40 along c, with a root mean square of 3.38. On their own k-mesh, these sums have 0.52 states per eV and atom at the Fermi level.", "The resistivity times λ is 16.9 × 10⁻¹⁶ Ω m² in the ab plane and 16.1 along c, with a harmonic mean of 16.6."]}, "run_times": {"this_property": ["r²SCAN single point with band energies, 6 runs (6 atoms, 8×8×8 k-mesh): from 13 s (bands at 85 k-points) to 19 s (bands at 320 k-points) on 4 vCPUs (AMD EPYC), summing to 1.7 min.", "r²SCAN single point with band energies, 4 runs (6 atoms, 8×8×8 k-mesh): from 13 s (bands at 580 k-points) to 19 s (bands at 2,289 k-points) on 16 vCPUs, summing to 63 s.", "BoltzTraP2, band interpolation and Boltzmann transport, 4 runs (6 atoms, 3 bands): from 3 s (85 irreducible k-points) to 15 s (1,652 irreducible k-points) on 4 vCPUs (Intel Xeon), summing to 26 s.", "BoltzTraP2, band interpolation and Boltzmann transport (6 atoms, 3 bands, 4,579 irreducible k-points): 1.7 min on 32 vCPUs (AMD EPYC).", "Together these used 79 vCPU-minutes."]}}